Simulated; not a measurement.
{"formula": "Zr5Ir3", "space_group": "P6_3/mcm", "property": "phonon spectrum", "method": {"name": "harmonic phonons by finite displacements in r²SCAN", "program": "The DFT code for the forces and phonopy 4.13 for the interpolation, with our own scripts for the force constants and sums", "known_error": "In our tests on crystals that r²SCAN makes metals without moments, the entropy at 298 K was typically 2% from the measured one and at worst 13% too low (13 crystals), the highest optical frequency at Γ, without any longitudinal shift, typically 4% and at worst 14% (14), and the zone's boundary wasn't tested."}, "notes": ["The force constants are from frozen waves at 4 distinct wavevectors, on a superlattice that is at least 11 Å across.", "The electrons are smeared by 0.15 eV, which weakens any anomaly that comes from the Fermi surface.", "The sums over the modes are given whether or not the crystal survives to each temperature, and leave out anharmonicity, thermal expansion and the electrons' part.", "The k-points can move a metal's low modes far: in our tests a denser mesh raised one by half in one metal, and made a large imaginary one real in another.", "An instability that the Fermi surface causes between the calculated wavevectors could be missed, as could a weak one to a uniform strain.", "The Debye temperature is that of a Debye spectrum with the same mean frequency, and can lie far from the usual one, which rests on the sound waves.", "The dispersion's lines are in the reciprocal axes of the conventional cell, and run from Γ up to the wave that doubles the primitive cell. A point with * is interpolated, which is least sure for the lowest branches, and can make a real mode imaginary.", "The values leave out spin–orbit coupling.", "The remaining notes are on the crystal's structure and ground state.", "A real form can lie above another if it is made at high pressure or temperature. DFT can also misrank two forms, as r²SCAN puts rutile above anatase, and hcp Co above bcc."], "structure": {"cell": {"a": 8.039, "c": 5.52}, "sites": [["Zr", "4d", "1/3", "2/3", 0], ["Zr", "6g", 0.2427, 0, 0.25], ["Ir", "6g", 0.6024, 0, 0.25]], "relaxed_in": "r²SCAN", "starting_structure": "a calculated one from the Materials Project"}, "values": {"has_imaginary_modes": false, "highest_frequency_cm-1": 284, "optical_frequencies_at_gamma_cm-1": [52, 52, 79, 79, 89, 92, 94, 94, 97, 99, 99, 100, 100, 103, 103, 108, 112, 112, 122, 122, 125, 125, 127, 127, 127, 131, 139, 140, 140, 146, 146, 149, 152, 171, 171, 173, 173, 182, 182, 188, 203, 223, 223, 268, 284], "frequencies_at_zone_boundary_cm-1": {"M": [39, 45, 46, 53, 57, 64, 73, 77, 78, 84, 88, 89, 90, 97, 105, 106, 108, 109, 114, 119, 121, 121, 124, 124, 127, 129, 130, 132, 134, 134, 136, 145, 151, 152, 159, 160, 164, 170, 177, 178, 179, 193, 194, 202, 203, 206, 276, 281], "A": [56, 56, 56, 56, 67, 67, 67, 67, 90, 90, 95, 95, 103, 103, 103, 103, 110, 110, 124, 124, 124, 124, 127, 127, 127, 127, 127, 127, 133, 133, 133, 133, 144, 144, 166, 166, 166, 166, 174, 174, 202, 202, 204, 204, 216, 216, 216, 216], "L": [61, 61, 65, 65, 65, 65, 71, 71, 84, 84, 90, 90, 102, 102, 102, 102, 106, 106, 114, 114, 119, 119, 128, 128, 128, 128, 133, 133, 136, 136, 151, 151, 158, 158, 166, 166, 177, 177, 188, 188, 196, 196, 196, 196, 206, 206, 208, 208]}, "dispersion_cm-1": {"(ζ, 0, 0)": {"ζ = 0": [0, 0, 0, 52, 52, 79, 79, 89, 92, 94, 94, 97, 99, 99, 100, 100, 103, 103, 108, 112, 112, 122, 122, 125, 125, 127, 127, 127, 131, 139, 140, 140, 146, 146, 149, 152, 171, 171, 173, 173, 182, 182, 188, 203, 223, 223, 268, 284], "ζ = 1/4*": [24, 24, 49, 54, 56, 69, 76, 77, 85, 88, 88, 89, 94, 97, 100, 105, 106, 110, 113, 116, 118, 121, 121, 121, 126, 130, 130, 131, 135, 135, 142, 146, 146, 147, 157, 158, 163, 169, 173, 174, 177, 183, 197, 203, 214, 215, 271, 283], "ζ = 1/2": [39, 45, 46, 53, 57, 64, 73, 77, 78, 84, 88, 89, 90, 97, 105, 106, 108, 109, 114, 119, 121, 121, 124, 124, 127, 129, 130, 132, 134, 134, 136, 145, 151, 152, 159, 160, 164, 170, 177, 178, 179, 193, 194, 202, 203, 206, 276, 281]}, "(ζ, ζ, 0)": {"ζ = 0": [0, 0, 0, 52, 52, 79, 79, 89, 92, 94, 94, 97, 99, 99, 100, 100, 103, 103, 108, 112, 112, 122, 122, 125, 125, 127, 127, 127, 131, 139, 140, 140, 146, 146, 149, 152, 171, 171, 173, 173, 182, 182, 188, 203, 223, 223, 268, 284], "ζ = 1/3*": [49, 49, 52, 52, 57, 57, 67, 67, 67, 92, 92, 93, 98, 98, 101, 103, 108, 117, 117, 118, 118, 124, 127, 127, 127, 129, 129, 130, 132, 132, 137, 137, 147, 154, 160, 160, 175, 175, 179, 179, 180, 184, 193, 193, 202, 209, 279, 279], "ζ = 1/2": [39, 45, 46, 53, 57, 64, 73, 77, 78, 84, 88, 89, 90, 97, 105, 106, 108, 109, 114, 119, 121, 121, 124, 124, 127, 129, 130, 132, 134, 134, 136, 145, 151, 152, 159, 160, 164, 170, 177, 178, 179, 193, 194, 202, 203, 206, 276, 281]}, "(0, 0, ζ)": {"ζ = 0": [0, 0, 0, 52, 52, 79, 79, 89, 92, 94, 94, 97, 99, 99, 100, 100, 103, 103, 108, 112, 112, 122, 122, 125, 125, 127, 127, 127, 131, 139, 140, 140, 146, 146, 149, 152, 171, 171, 173, 173, 182, 182, 188, 203, 223, 223, 268, 284], "ζ = 1/4*": [30, 30, 57, 57, 61, 71, 71, 86, 86, 91, 96, 100, 100, 100, 105, 105, 108, 108, 111, 113, 113, 114, 121, 121, 126, 126, 126, 126, 139, 139, 142, 144, 144, 148, 151, 160, 163, 163, 172, 172, 188, 195, 196, 196, 223, 223, 248, 258], "ζ = 1/2": [56, 56, 56, 56, 67, 67, 67, 67, 90, 90, 95, 95, 103, 103, 103, 103, 110, 110, 124, 124, 124, 124, 127, 127, 127, 127, 127, 127, 133, 133, 133, 133, 144, 144, 166, 166, 166, 166, 174, 174, 202, 202, 204, 204, 216, 216, 216, 216]}}, "density_of_states": {"bin_width_cm-1": 20, "percent_of_modes": [0, 1, 6, 10, 11, 17, 17, 9, 11, 8, 5, 1, 1, 1, 0]}, "mean_frequency_cm-1": 130, "mean_frequency_by_element_cm-1": {"Zr": 151, "Ir": 96}, "debye_temperature_of_the_mean_frequency_K": 250, "widest_gap_cm-1": 0, "zero_point_energy_meV_per_atom": 24.2, "vibrational_free_energy_meV_per_atom": {"50 K": 23, "100 K": 18, "200 K": -6, "298 K": -41, "600 K": -193, "1000 K": -454}, "vibrational_entropy_J_per_K_mol_atoms": {"50 K": 5.0, "100 K": 15.0, "200 K": 29.7, "298 K": 39.1, "600 K": 56.2, "1000 K": 68.8}, "isochoric_heat_capacity_J_per_K_mol_atoms": {"50 K": 9.9, "100 K": 18.5, "200 K": 23.0, "298 K": 24.0, "600 K": 24.7, "1000 K": 24.9}, "isochoric_specific_heat_at_298_K_J_per_g_K": 0.186, "mean_on_site_force_constant_N_per_m": {"Zr": 135, "Ir": 115}, "rms_displacement_along_one_axis_at_298_K_Å": {"Zr": 0.079, "Ir": 0.08}, "rms_displacement_along_one_axis_at_0_K_Å": {"Zr": 0.038, "Ir": 0.032}, "rms_displacement_by_axis_at_298_K_Å": {"Zr": {"c": 0.073, "perpendicular to c": 0.082}, "Ir": {"c": 0.091, "perpendicular to c": 0.073}}}, "ground_state": {"method": "r²SCAN", "program": "dft", "energy_above_hull_meV_per_atom": 10, "magnetic_order": "none"}, "notes_on_the_results": {"notes": ["The zone's boundary is listed only where a wave doubles the cell. The softest mode there has 52% of its kinetic energy on Zr and 48% on Ir. Zr moves furthest.", "The spectrum has no gap wider than 6 cm⁻¹.", "The remaining notes are on the crystal's structure and ground state.", "The crystal lies 10 meV per atom above another structure of this formula, one from the Materials Project in space group P6_122."]}, "run_times": {"this_property": ["r²SCAN single point (16 atoms, 360 k-points): 33 s on 4 vCPUs (AMD EPYC).", "r²SCAN single point, 24 runs: from 61 s (16 atoms, 360 k-points) to 2.8 min (32 atoms, 180 k-points) on 16 vCPUs (AMD EPYC), summing to 48 min.", "phonopy, phonon spectrum and thermal properties from given force constants (16 atoms): 2 s on 4 vCPUs (AMD EPYC).", "phonopy, phonon density of states from given force constants (16 atoms): 2 s on 4 vCPUs (AMD EPYC).", "phonopy, phonon dispersion from given force constants (16 atoms): 1 s on 4 vCPUs (AMD EPYC).", "Together these used 13 vCPU-hours."]}}